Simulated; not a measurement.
{"formula": "Y2MnSbO7", "space_group": "Imma", "property": "band gap and magnetic moments under pressure", "method": {"name": "r²SCAN+U (U = 1.7 eV on Mn), from cells of slightly less and more volume with the shape and atoms relaxed, at 0 K", "program": "dft", "known_error": "In our tests of r²SCAN on nine mostly stiff crystals without moments, the gap's dE/d ln V was on average 1.0 eV from the measured one and its dE/dP 7 meV per GPa, though a soft crystal's error per GPa can be many times that, and those tests say nothing of a magnet's slopes."}, "notes": ["The slopes leave out spin–orbit coupling, which can change them.", "The remaining notes are on the crystal's structure and ground state.", "In our tests on oxides, the gap in r²SCAN with a U missed measured ones by 0.5 eV on average, and was about as often too wide as too narrow.", "r²SCAN+U can choose the wrong magnetic order, or give one to a crystal that really has none."], "caution": "Some of these results are doubtful; see the notes after them.", "structure": {"cell": {"a": 7.056, "b": 7.406, "c": 10.249}, "sites": [["Y", "4a", 0, 0, 0], ["Y", "4c", 0.25, 0.25, 0.25], ["Mn", "4d", 0.25, 0.25, 0.75], ["Sb", "4b", 0, 0, 0.5], ["O", "4e", 0, 0.25, 0.1228], ["O", "4e", 0, 0.25, 0.4236], ["O", "4e", 0, 0.25, 0.8296], ["O", "16j", 0.207, 0.0325, 0.6255]], "relaxed_in": "r²SCAN+U (U = 1.7 eV on Mn)", "starting_structure": "a calculated one from the Materials Project"}, "values": {"gap_slope_with_pressure_meV_per_GPa": 7.6, "gap_slope_with_log_volume_eV": -1.4, "least_direct_gap_slope_with_log_volume_eV": -1.48, "log_moment_slope_with_log_volume": 0.19, "hydrostatic_bulk_modulus_GPa": 184}, "ground_state": {"method": "r²SCAN+U", "program": "dft", "energy_above_hull_meV_per_atom": 8, "band_gap_eV": 0.4, "band_gap_with_spin_orbit_eV": 0.4, "magnetic_order": "ferromagnetic", "kind_of_order_is_decided_in_this_method": false}, "notes_on_the_results": {"notes": ["With 2% less and more volume (steps of 0.02 in ln V), and the shape and atoms relaxed, in the same magnetic order, the pressure changes by +3.84 and −3.51 GPa, which is a bulk modulus of 184 GPa. Each 1% of volume changes a by 0.31%, b by 0.34% and c by 0.35%.", "The r²SCAN+U gap changes by +27 meV when squeezed and by −29 meV when stretched, so dE/d ln V is −1.40 eV and dE/dP is 7.6 meV per GPa.", "The least direct gap changes by +29 meV when squeezed and by −30 meV when stretched, so its dE/d ln V is −1.48 eV and its dE/dP is 8.1 meV per GPa.", "The integral of the spin density's size, which is 0.39 μB per atom, changes by −0.37% when squeezed and by +0.41% when stretched, so d ln m/d ln V is 0.19. The net moment doesn't change.", "In this method a strain lowers the structure's energy, so it is mechanically unstable, and these results are for it with its symmetry kept.", "The remaining notes are on the crystal's structure and ground state.", "The magnetic order is undecided, since the lowest states are too close to rank with confidence.", "The gap depends on the order: in r²SCAN+U and on the same k-points, another state, with opposed spins and no net moment, has a gap that is 0.25 eV wider."]}, "run_times": {"this_property": ["r²SCAN+U relaxation in a fixed cell, 6 runs (22 atoms, 144 k-points, spin-polarised): from 21 s (2 steps) to 39 s (3 steps) on 16 vCPUs (AMD EPYC), summing to 3.0 min.", "r²SCAN+U single point with band energies, 3 runs (22 atoms, 144 k-points, bands at 40 k-points, spin-polarised): 19 to 25 s each on 16 vCPUs (AMD EPYC), summing to 64 s.", "Together these used 66 vCPU-minutes."]}}